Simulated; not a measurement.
{"formula": "Zn3Mn3O8", "space_group": "C2/m", "property": "electric field gradients and quadrupole couplings", "method": {"name": "r²SCAN+U (U = 1.7 eV on Mn)", "program": "dft", "known_error": "In our tests on 74 crystals, none a known magnet or with a U, 83 quadrupole couplings lay typically 10% from the measured ones, but small ones can be far off, and in four salts with nearly degenerate d orbitals Fe's Mössbauer splittings were mostly 1.6 to 3 times too large."}, "notes": ["The gradients are for atoms at rest. Vzz is the tensor's principal value of largest size. A coupling is the size of eQVzz/h, for the isotope's tabulated quadrupole moment Q (Stone, IAEA, INDC(NDS)-0833, 2021). A site's number counts its element's sites in the structure's order.", "The gradients are those of the magnetic state, whose order, uneven filling of the orbitals or slight distortion can give a site a gradient or an asymmetry that the structure's symmetry forbids. Where it makes a site's atoms differ, the largest is given. An NQR line leaves out the hyperfine field of that order, which would split it.", "The remaining notes are on the crystal's structure and ground state.", "In our tests on oxides, the gap in r²SCAN with a U missed measured ones by 0.5 eV on average, and was about as often too wide as too narrow.", "r²SCAN+U can choose the wrong magnetic order, or give one to a crystal that really has none."], "caution": "Some of these results are doubtful; see the notes after them.", "values": {"sites": {"Zn1": {"Vzz_1e21_V_per_m2": -3.36, "asymmetry": 0.81, "isotope": "67Zn", "quadrupole_coupling_size_MHz": 9.92, "highest_NQR_line_MHz": 2.71}, "Zn2": {"Vzz_1e21_V_per_m2": -2.0, "asymmetry": 0.12, "isotope": "67Zn", "quadrupole_coupling_size_MHz": 5.89, "highest_NQR_line_MHz": 1.76}, "Mn1": {"Vzz_1e21_V_per_m2": -2.55, "asymmetry": 0.09, "Vzz_axis": "towards a neighbouring O", "isotope": "55Mn", "quadrupole_coupling_size_MHz": 20.4, "highest_NQR_line_MHz": 6.11}, "Mn2": {"Vzz_1e21_V_per_m2": -3.88, "asymmetry": 0.22, "Vzz_axis": "at 87° to its shortest bond (to O)", "isotope": "55Mn", "quadrupole_coupling_size_MHz": 31.0, "highest_NQR_line_MHz": 9.2}, "O1": {"Vzz_1e21_V_per_m2": 6.3, "asymmetry": 0.72, "isotope": "17O", "quadrupole_coupling_size_MHz": 3.9, "highest_NQR_line_MHz": 1.08}, "O2": {"Vzz_1e21_V_per_m2": -3.71, "asymmetry": 0.31, "isotope": "17O", "quadrupole_coupling_size_MHz": 2.3, "highest_NQR_line_MHz": 0.677}, "O3": {"Vzz_1e21_V_per_m2": -4.91, "asymmetry": 0.79, "isotope": "17O", "quadrupole_coupling_size_MHz": 3.04, "highest_NQR_line_MHz": 0.832}}}, "structure": {"cell": {"a": 10.11, "b": 5.973, "c": 6.009, "beta": 125.43}, "sites": [["Zn", "2a", 0, 0, 0], ["Zn", "4i", 0.3747, 0, 0.6008], ["Mn", "2c", 0, 0, 0.5], ["Mn", "4e", 0.25, 0.25, 0], ["O", "4i", 0.2311, 0, 0.718], ["O", "4i", 0.2462, 0, 0.1993], ["O", "8j", 0.0135, 0.2259, 0.7434]], "relaxed_in": "r²SCAN+U (U = 1.7 eV on Mn)", "starting_structure": "a guess, made by putting other elements into another crystal's structure, and relaxing or resizing it with learned potentials"}, "ground_state": {"method": "r²SCAN+U", "program": "dft", "energy_above_hull_meV_per_atom": 15, "magnetic_order": "ferromagnetic"}, "notes_on_the_results": {"notes": ["By Löwdin's projections, Mn1's d orbitals hold 4.95 electrons, and dxy + dx²−y² − (dxz + dyz)/2 − dz² is −0.03, with z along the axis of Vzz; Mn2's d orbitals hold 5.03 electrons, and dxy + dx²−y² − (dxz + dyz)/2 − dz² is −0.38, with z along the axis of Vzz. These counts move charge from anions to cations, so they compare only between sites with like neighbours, and to about 0.03 electron. A positive imbalance makes Vzz more positive, but uneven p orbitals, which aren't counted, often outweigh it.", "Where the asymmetry is near 1, Vzz's sign and axis say little.", "The remaining notes are on the crystal's structure and ground state.", "The gap depends on the magnetic order: on the k-points of the final runs in r²SCAN+U, an order with opposed spins at +1.9 meV per Mn has a gap about 0.4 eV wider than the given order's.", "The electrons with a U may settle in several states, and this is the lowest that a search found in this cell."]}, "run_times": {"this_property": ["r²SCAN+U single point with electric field gradients (14 atoms, 294 k-points, spin-polarised): 27 s on 16 vCPUs (AMD EPYC).", "r²SCAN+U single point (14 atoms, 294 k-points, spin-polarised): 28 s on 16 vCPUs (AMD EPYC).", "Together these used 15 vCPU-minutes."]}}